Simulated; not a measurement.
{"formula": "Ta0.722Mo0.278Si2", "space_group": "P6_222", "property": "random alloy", "of": {"alloy": "Ta1-xMoxSi2", "x": 0.278}, "method": {"name": "r²SCAN on a special quasirandom cell of 54 atoms, at 0 K and without the entropy of mixing", "program": "The DFT code, and icet 4.0 for the arrangement", "known_error": "We have no test on such alloys, and in our tests on six alloys of two metals, the mixing energy missed the measured or fitted one by 17 meV per atom on average, and by 48 in Cu–Au."}, "notes": ["Ta and Mo differ by an odd number of valence electrons. The cell has no spin and no defect to compensate that, where a real alloy may trap or compensate its carriers.", "Neither end member was found to have moments, and the cell was calculated without spin.", "The distances are means over each shared site's 10 nearest atoms.", "The formation energy is relative to bcc Mo, bcc Ta and diamond Si.", "Our list of phases has no other structure of this formula, so none was compared."], "caution": "Some of these results are doubtful; see the notes after them.", "values": {"mixing_energy_meV_per_atom": 9.8, "interaction_parameter_eV_per_shared_site": 0.146, "formation_energy_eV_per_atom": -0.445, "density_g_per_cm3": 8.38, "volume_Å3_per_atom": 14.1, "volume_above_vegards_law_percent": 0.0, "mean_nearest_neighbour_distances_Å": {"Ta–Si": 2.68, "Mo–Si": 2.66}}, "structure": {"cell": {"a": 4.735, "c": 6.538}, "sites": [[{"Ta": 0.722, "Mo": 0.278}, "3c", 0.5, 0, 0], ["Si", "6i", 0.1594, 0.3188, 0]], "relaxed_in": "r²SCAN", "starting_structure": "one between the relaxed TaSi2 and MoSi2, both begun in the structure of TaSi2, which is a calculated one from the Materials Project"}, "ground_state": {"method": "r²SCAN", "program": "dft", "energy_above_hull_meV_per_atom": 18}, "notes_on_the_results": {"notes": ["The cell has no gap in r²SCAN, so HSE06 wasn't run.", "Among measured and predicted phases the hull is of TaSi2 (P6_422) and MoSi2 (I4/mmm), and lies 8 meV per atom below the end members in this structure, from which the mixing energy is taken.", "The mixing energy takes the end members on the cell's own k-points, and would be 9.9 meV per atom with them on their usual meshes. In our tests on small cells of metals, the k-points left errors of up to 4 meV per atom in the mixing energy.", "The structure is the supercell's average, in TaSi2's symmetry, and the atoms lie up to 0.05 Å from its sites. A learned potential took the relaxation's first steps, and DFT finished it."]}, "run_times": {"this_property": ["r²SCAN single point, 9 runs (9 atoms): from 5 s (384 k-points, light settings) to 29 s (100 k-points, spin-polarised) on 4 vCPUs, summing to 2.4 min.", "r²SCAN single point (54 atoms, 108 k-points): 3.4 min on 16 vCPUs (AMD EPYC).", "r²SCAN relaxation, 2 runs (9 atoms, 5 steps): 24 s (384 k-points) and 36 s (245 k-points) on 4 vCPUs (AMD EPYC).", "r²SCAN relaxation (54 atoms, 60 k-points, 6 steps): 16 min on 16 vCPUs (AMD EPYC).", "r²SCAN single point with band energies, 3 runs (9 atoms): from 7 s (245 k-points, bands at 11 k-points) to 22 s (384 k-points, bands at 152 k-points) on 4 vCPUs, summing to 46 s.", "r²SCAN single point with density of states (9 atoms, 180 k-points, 1,440-point k-mesh for the density of states): 8 s on 4 vCPUs (AMD EPYC).", "r²SCAN+SOC single point with density of states (9 atoms, 180 k-points, 1,440-point k-mesh for the density of states): 19 s on 16 vCPUs (AMD EPYC).", "The learned potential PET-MAD, first guess at the structure, which DFT may not use (9 atoms): 12 s on 4 vCPUs (AMD EPYC).", "The learned potential PET-MAD, relaxations of the shaken end members, with the choice of their supercell (54 atoms): 45 s on 4 vCPUs (AMD EPYC).", "icet and the learned potential PET-MAD, search for a special quasirandom structure, and its relaxation to start DFT from (54 atoms): 36 s on 4 vCPUs (AMD EPYC).", "Together these used 5.6 vCPU-hours.", "Of these, the runs added for a random alloy's supercell used 5.5 vCPU-hours.", "Its runs, timed or not, include those on its pure end members."]}}